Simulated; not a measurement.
{"formula": "Sc2Au8Ga", "space_group": "Immm", "property": "electric field gradients and quadrupole couplings", "method": {"name": "r²SCAN", "program": "dft", "known_error": "These runs use's own PAW data, which differ from the ground state's."}, "notes": ["The gradients are for atoms at rest. Vzz is the tensor's principal value of largest size. A coupling is the size of eQVzz/h, for the isotope's tabulated quadrupole moment Q (Stone, IAEA, INDC(NDS)-0833, 2021). A site's number counts its element's sites in the structure's order.", "Spin–orbit coupling is left out, which can move the gradients at and beside Au. In our tests it moved some heavy elements' by next to nothing, and Bi's in Bi₂Se₃ by over half."], "caution": "Some of these results are doubtful; see the notes after them.", "structure": {"cell": {"a": 4.743, "b": 6.501, "c": 12.938}, "sites": [["Sc", "4i", 0, 0, 0.1988], ["Au", "4g", 0, 0.2204, 0], ["Au", "4j", 0.5, 0, 0.3247], ["Au", "8l", 0, 0.2826, 0.3679], ["Ga", "2c", 0.5, 0.5, 0]], "relaxed_in": "r²SCAN", "starting_structure": "a calculated one from the Alexandria database"}, "values": {"sites": {"Sc": {"Vzz_1e21_V_per_m2": -1.74, "asymmetry": 0.57, "isotope": "45Sc", "quadrupole_coupling_size_MHz": 9.25, "highest_NQR_line_MHz": 1.92}, "Au1": {"Vzz_1e21_V_per_m2": -5.3, "asymmetry": 0.2, "Vzz_axis": "along c", "isotope": "197Au", "quadrupole_coupling_size_MHz": 70.1, "highest_NQR_line_MHz": 35.3}, "Au2": {"Vzz_1e21_V_per_m2": 15.7, "asymmetry": 0.0, "Vzz_axis": "along a", "isotope": "197Au", "quadrupole_coupling_size_MHz": 208, "highest_NQR_line_MHz": 104}, "Au3": {"Vzz_1e21_V_per_m2": 15.9, "asymmetry": 0.54, "Vzz_axis": "at 86° to its shortest bond (to Ga)", "isotope": "197Au", "quadrupole_coupling_size_MHz": 210, "highest_NQR_line_MHz": 110}, "Ga": {"Vzz_1e21_V_per_m2": 11.3, "asymmetry": 0.25, "isotope": "69Ga", "quadrupole_coupling_size_MHz": 46.7, "highest_NQR_line_MHz": 23.6}}}, "ground_state": {"method": "r²SCAN", "program": "dft", "energy_above_hull_meV_per_atom": 63, "magnetic_order": "none"}, "notes_on_the_results": {"notes": ["By Löwdin's projections in the DFT code, Au1's d orbitals hold 9.70 electrons, and dxy + dx²−y² − (dxz + dyz)/2 − dz² is +0.03, with z along the axis of Vzz; Au2's d orbitals hold 9.68 electrons, and dxy + dx²−y² − (dxz + dyz)/2 − dz² is +0.01, with z along the axis of Vzz; Au3's d orbitals hold 9.65 electrons, and dxy + dx²−y² − (dxz + dyz)/2 − dz² is −0.05, with z along the axis of Vzz. These counts move charge from anions to cations, so they compare only between sites with like neighbours, and to about 0.03 electron. A positive imbalance makes Vzz more positive, but uneven p orbitals, which aren't counted, often outweigh it.", "The gradient at Au1, Au2 and Au3 is less sure than the known error says. Those of linear gold(I) were 11 to 38% too small, and those of square-planar gold(III) up to 1.9 mm/s off, most of all where the measured one is near zero.", "At Sc and Ga, a coarser mesh of k-points may change the gradient by up to a quarter, or by 0.04 × 10²¹ V/m² where it is small."]}, "run_times": {"this_property": ["r²SCAN single point with electric field gradients (11 atoms, 1,024 k-points): 66 s on 4 vCPUs (Intel Xeon).", "r²SCAN single point with electric field gradients on a coarser k-mesh as a check (11 atoms, 432 k-points): 79 s on 4 vCPUs (Intel Xeon).", "r²SCAN single point (11 atoms, 432 k-points): 59 s on 4 vCPUs (Intel Xeon).", "Together these used 14 vCPU-minutes."]}}